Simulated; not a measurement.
{"formula": "Ca2Ag3AsO6", "space_group": "C2/m", "property": "Bader charges", "method": {"name": "r²SCAN, with Bader's analysis of the density", "program": "our DFT code", "known_error": "In our tests on over 100 crystals, our DFT code's and VASP's mean charges of an element differed by 0.01 e in the median, and by about 0.3 e at most, in perchlorates, where our DFT code's match a calculation with all the electrons."}, "notes": ["A Bader charge is not an oxidation state: in a salt it's usually smaller, and in an alloy it also counts how the atoms share the space.", "Our own script averages the atoms' charges, and gives any maximum of the density on a bond between two like atoms of a non-metal or metalloid to those atoms.", "The remaining notes are on the crystal's structure and ground state.", "r²SCAN puts Cu's and Ag's filled d levels too high, so such a compound's gap is typically 0.8 to 1.5 eV too narrow, and can close."], "values": {"mean_charges_e": {"Ag": 0.5, "Ca": 1.58, "As": 2.82, "O": -1.25}, "mean_basin_volumes_Å3": {"Ag": 21.7, "Ca": 11.7, "As": 6.2, "O": 13.1}}, "structure": {"cell": {"a": 5.698, "b": 9.957, "c": 6.441, "beta": 108.19}, "sites": [["Ag", "2a", 0, 0, 0], ["Ag", "4g", 0, 0.3586, 0], ["Ca", "4h", 0, 0.1669, 0.5], ["As", "2d", 0, 0.5, 0.5], ["O", "4i", 0.1678, 0, 0.3358], ["O", "8j", 0.078, 0.3629, 0.336]], "relaxed_in": "r²SCAN", "starting_structure": "a calculated one from the Alexandria database"}, "ground_state": {"method": "r²SCAN", "program": "our DFT code", "energy_above_hull_meV_per_atom": 62, "magnetic_order": "none"}, "run_times": {"this_property": ["Our DFT code, r²SCAN single point with Bader charges (12 atoms, 240 k-points): 28 s on 4 vCPUs (AMD EPYC)."]}}